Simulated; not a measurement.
{"formula": "NiS6F2", "space_group": "C2/m", "property": "infrared spectrum", "method": {"name": "r²SCAN+rVV10, from the harmonic vibrations at Γ and the Born charges, with the response to a field in r²SCAN", "program": "dft", "known_error": "In our tests of r²SCAN on 200 measured infrared and Raman lines of 41 crystals, half of the frequencies were within 1.6% and nine in ten within 7%, soft ones worst, but no intensity was compared with a measurement."}, "notes": ["By symmetry, the optical modes are 6Ag + 6Bg, seen in Raman spectra alone; and 5Au + 7Bu, seen in infrared spectra alone.", "Only a few kinds of bond are examined in naming a mode's motion, so it may also stretch others.", "The lines are at their harmonic, transverse frequencies. Stability away from Γ wasn't calculated. Intensities are areas, averaged over directions and for a mole of the formula as it's written. A relative one has the largest as 100, and is null where symmetry forbids the line. Brackets give the direction of the field that is absorbed. Only the main shares of the kinetic energy are given.", "The remaining notes are on the crystal's structure and ground state.", "The gap in r²SCAN+rVV10 is typically 20 to 30% too narrow, by our tests."], "structure": {"cell": {"a": 7.801, "b": 11.214, "c": 4.044, "beta": 108.67}, "sites": [["Ni", "2a", 0, 0, 0], ["S", "4i", 0.2446, 0, 0.4552], ["S", "8j", 0.1214, 0.3534, 0.6883], ["F", "4g", 0, 0.1592, 0]], "relaxed_in": "r²SCAN+rVV10", "starting_structure": "a calculated one from the Open Quantum Materials Database"}, "values": {"infrared_active_lines": 12, "strongest_line_cm-1": 627, "its_intensity_km_per_mol": 387, "total_intensity_km_per_mol": 694, "highest_polar_longitudinal_frequency_cm-1": 647, "lines": [{"frequency_cm-1": 61, "symmetry": "Bg", "relative_intensity": null, "raman_active": true, "kinetic_energy": "F 65%, S 35%", "motion": "turns NiF₂ groups"}, {"frequency_cm-1": 92, "symmetry": "Bu (⊥ b)", "relative_intensity": 3, "raman_active": false, "kinetic_energy": "S 40%, Ni 34%, F 27%", "motion": "shifts NiF₂ groups"}, {"frequency_cm-1": 98, "symmetry": "Bg", "relative_intensity": null, "raman_active": true, "kinetic_energy": "S 65%, F 35%"}, {"frequency_cm-1": 122, "symmetry": "Bg", "relative_intensity": null, "raman_active": true, "kinetic_energy": "S 92%"}, {"frequency_cm-1": 132, "symmetry": "Ag", "relative_intensity": null, "raman_active": true, "kinetic_energy": "S 100%"}, {"frequency_cm-1": 161, "symmetry": "Au (∥ b)", "relative_intensity": 20, "raman_active": false, "kinetic_energy": "S 39%, Ni 37%, F 24%", "motion": "shifts NiF₂ groups"}, {"frequency_cm-1": 188, "symmetry": "Bg", "relative_intensity": null, "raman_active": true, "kinetic_energy": "S 70%, F 30%"}, {"frequency_cm-1": 189, "symmetry": "Bu (⊥ b)", "relative_intensity": 17, "raman_active": false, "kinetic_energy": "S 43%, F 39%, Ni 19%"}, {"frequency_cm-1": 192, "symmetry": "Au (∥ b)", "relative_intensity": 6, "raman_active": false, "kinetic_energy": "S 97%"}, {"frequency_cm-1": 200, "symmetry": "Bg", "relative_intensity": null, "raman_active": true, "kinetic_energy": "F 61%, S 39%", "motion": "turns NiF₂ groups"}, {"frequency_cm-1": 217, "symmetry": "Bu (⊥ b)", "relative_intensity": 7, "raman_active": false, "kinetic_energy": "F 44%, S 41%, Ni 15%"}, {"frequency_cm-1": 239, "symmetry": "Ag", "relative_intensity": null, "raman_active": true, "kinetic_energy": "S 100%"}, {"frequency_cm-1": 242, "symmetry": "Bu (⊥ b)", "relative_intensity": 0, "raman_active": false, "kinetic_energy": "S 51%, Ni 30%, F 19%"}, {"frequency_cm-1": 283, "symmetry": "Bu (⊥ b)", "relative_intensity": 17, "raman_active": false, "kinetic_energy": "F 45%, Ni 40%", "motion": "bends NiF₂ groups"}, {"frequency_cm-1": 322, "symmetry": "Ag", "relative_intensity": null, "raman_active": true, "kinetic_energy": "S 100%"}, {"frequency_cm-1": 339, "symmetry": "Bu (⊥ b)", "relative_intensity": 6, "raman_active": false, "kinetic_energy": "S 83%, Ni 17%"}, {"frequency_cm-1": 355, "symmetry": "Au (∥ b)", "relative_intensity": 0, "raman_active": false, "kinetic_energy": "S 98%", "motion": "stretches S–S"}, {"frequency_cm-1": 390, "symmetry": "Ag", "relative_intensity": null, "raman_active": true, "kinetic_energy": "S 100%", "motion": "stretches S–S"}, {"frequency_cm-1": 415, "symmetry": "Bu (⊥ b)", "relative_intensity": 2, "raman_active": false, "kinetic_energy": "S 95%", "motion": "stretches S–S"}, {"frequency_cm-1": 428, "symmetry": "Bg", "relative_intensity": null, "raman_active": true, "kinetic_energy": "S 99%", "motion": "stretches S–S"}, {"frequency_cm-1": 510, "symmetry": "Au (∥ b)", "relative_intensity": 2, "raman_active": false, "kinetic_energy": "S 99%", "motion": "stretches S–S"}, {"frequency_cm-1": 516, "symmetry": "Ag", "relative_intensity": null, "raman_active": true, "kinetic_energy": "S 98%", "motion": "stretches S–S"}, {"frequency_cm-1": 538, "symmetry": "Ag", "relative_intensity": null, "raman_active": true, "kinetic_energy": "F 98%", "motion": "stretches Ni–F symmetrically"}, {"frequency_cm-1": 627, "symmetry": "Au (∥ b)", "relative_intensity": 100, "raman_active": false, "kinetic_energy": "F 60%, Ni 40%", "motion": "stretches Ni–F antisymmetrically"}]}, "ground_state": {"method": "r²SCAN+rVV10", "program": "dft", "energy_above_hull_meV_per_atom": 211, "magnetic_order": "none"}, "notes_on_the_results": {"notes": ["The Born charges, as means over directions and each element's atoms, are 0.78 for Ni, 0.26 for S and −1.18 for F. A line's dipole needn't follow from the mean Born charges, since their principal values run from 0.02 to 1.57 for Ni, from −0.28 to 0.71 for S and from −2.01 to −0.50 for F.", "The remaining notes are on the crystal's structure and ground state.", "The crystal's relaxation began in space group P-1 with 9 atoms in the primitive cell, and ended within 0.03 Å of the higher symmetry of space group C2/m."]}, "run_times": {"this_property": ["r²SCAN+rVV10 finite-difference Γ-point phonons with their ground state (9 atoms, 160 k-points): 97 s on 16 vCPUs (AMD EPYC).", "r²SCAN DFPT permittivity and Born charges with their ground state (9 atoms, 160 k-points, further k-points of its own for the field's response): 29 s on 16 vCPUs (AMD EPYC).", "Together these used 34 vCPU-minutes."]}}